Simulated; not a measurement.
{"formula": "TlZnCrCl6", "space_group": "P312", "property": "electric field gradients and quadrupole couplings", "method": {"name": "r²SCAN+U+rVV10 (U = 1 eV on Cr)", "program": "dft", "known_error": "In our tests on 74 crystals, none a known magnet or with a U, 83 quadrupole couplings lay typically 10% from the measured ones, but small ones can be far off, and in four salts with nearly degenerate d orbitals Fe's Mössbauer splittings were mostly 1.6 to 3 times too large."}, "notes": ["The gradients are for atoms at rest. Vzz is the tensor's principal value of largest size. A coupling is the size of eQVzz/h, for the isotope's tabulated quadrupole moment Q (Stone, IAEA, INDC(NDS)-0833, 2021).", "Spin–orbit coupling is left out, which can move the gradients at and beside Tl. In our tests it moved some heavy elements' by next to nothing, and Bi's in Bi₂Se₃ by over half.", "We haven't compared a gradient at Tl with measurement, so the known error doesn't cover it.", "The gradients are those of the magnetic state, whose order, uneven filling of the orbitals or slight distortion can give a site a gradient or an asymmetry that the structure's symmetry forbids. Where it makes a site's atoms differ, the largest is given. An NQR line leaves out the hyperfine field of that order, which would split it.", "The remaining notes are on the crystal's structure and ground state.", "In our tests on five chlorides and bromides, the gap in r²SCAN with a U was up to 1.5 eV too narrow.", "r²SCAN+U+rVV10 can choose the wrong magnetic order, or give one to a crystal that really has none."], "values": {"sites": {"Tl": {"Vzz_1e21_V_per_m2": -8.06, "asymmetry": 0.0}, "Zn": {"Vzz_1e21_V_per_m2": 0.41, "asymmetry": 0.02, "isotope": "67Zn", "quadrupole_coupling_size_MHz": 1.21, "highest_NQR_line_MHz": 0.363}, "Cr": {"Vzz_1e21_V_per_m2": 0.162, "asymmetry": 0.0, "isotope": "53Cr", "quadrupole_coupling_size_MHz": 0.587, "highest_NQR_line_MHz": 0.294}, "Cl": {"Vzz_1e21_V_per_m2": -10.9, "asymmetry": 0.73, "Vzz_axis": "at 90° to its shortest bond (to Cr)", "isotope": "35Cl", "quadrupole_coupling_size_MHz": 21.5, "highest_NQR_line_MHz": 11.7}}}, "structure": {"cell": {"a": 6.219, "c": 7.047}, "sites": [["Tl", "1a", 0, 0, 0], ["Zn", "1d", "1/3", "2/3", 0.5], ["Cr", "1f", "2/3", "1/3", 0.5], ["Cl", "6l", 0.3719, 0.0109, 0.3067]], "relaxed_in": "r²SCAN+U+rVV10 (U = 1 eV on Cr)", "starting_structure": "a calculated one from the Alexandria database"}, "ground_state": {"method": "r²SCAN+U+rVV10", "program": "dft", "energy_above_hull_meV_per_atom": 42, "magnetic_order": "antiferromagnetic"}, "notes_on_the_results": {"notes": ["By Löwdin's projections, Cl's p orbital along the axis of Vzz holds 1.95 electrons, and the two across it 1.78 each on average. These counts move charge from anions to cations, so they compare only between sites with like neighbours, and to about 0.03 electron. In our tests an imbalance of under 0.2 electron followed the gradient poorly."]}, "run_times": {"this_property": ["r²SCAN+U+rVV10 single point with electric field gradients (18 atoms, 96 k-points, spin-polarised): 44 s on 16 vCPUs (Intel Xeon).", "r²SCAN+U+rVV10 single point (18 atoms, 96 k-points, spin-polarised): 69 s on 16 vCPUs (Intel Xeon).", "Together these used 30 vCPU-minutes."]}}